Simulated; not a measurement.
{"formula": "RuPtSb6", "space_group": "C2/m", "property": "Mössbauer parameters", "of": {"nucleus": "99Ru"}, "method": {"name": "r²SCAN+rVV10", "program": "dft", "known_error": "In our tests its isomer shifts missed 11 measured ones by 0.06 mm/s on average, of a range of 1.9."}, "notes": ["The parameters are for atoms at rest. Velocities are for the γ ray of 89.4 keV. The coupling is eQVzz, for the excited level's tabulated quadrupole moment Q of +231 mb (Stone, IAEA, INDC(NDS)-0833, 2021).", "The isomer shift is against Ru metal, from the density at the nucleus by a straight line that is fitted to the measured shifts of 11 sites. Four of those are complex ions, which we calculated in salts of our own choice. We haven't compared this nucleus's calculated couplings with measured ones.", "Spin–orbit coupling is left out, which can move the gradients at and beside Pt and Sb. In our tests it moved some heavy elements' by next to nothing, and Bi's in Bi₂Se₃ by over half."], "caution": "The crystal's structure or ground state is in some doubt; see the notes after the results.", "structure": {"cell": {"a": 13.167, "b": 9.325, "c": 9.321, "beta": 134.88}, "sites": [["Ru", "4e", 0.25, 0.25, 0], ["Pt", "4f", 0.25, 0.25, 0.5], ["Sb", "4i", 0.1527, 0, 0.5012], ["Sb", "4i", 0.168, 0, 0.8233], ["Sb", "8j", 0.0047, 0.3464, 0.6644], ["Sb", "8j", 0.1533, 0.1597, 0.1491]], "relaxed_in": "r²SCAN+rVV10", "starting_structure": "a calculated one from the Alexandria database"}, "values": {"sites": {"Ru": {"isomer_shift_mm_per_s": -0.47, "quadrupole_coupling_mm_per_s": -0.14, "Vzz_1e21_V_per_m2": -1.75, "asymmetry": 0.26, "Vzz_axis": "at 69° to its shortest bond (to Sb)"}}}, "ground_state": {"method": "r²SCAN+rVV10", "program": "dft", "energy_above_hull_meV_per_atom": 0, "magnetic_order": "none"}, "notes_on_the_results": {"notes": ["By Löwdin's projections, Ru's d orbitals hold 7.65 electrons, and dxy + dx²−y² − (dxz + dyz)/2 − dz² is −0.06, with z along the axis of Vzz. These counts move charge from anions to cations, so they compare only between sites with like neighbours, and to about 0.03 electron. A positive imbalance makes Vzz more positive, but uneven p orbitals, which aren't counted, often outweigh it.", "The remaining notes are on the crystal's structure and ground state.", "The ground state's bands, in r²SCAN+rVV10, touch or overlap only slightly, and that functional can close a real gap."]}, "run_times": {"this_property": ["r²SCAN+rVV10 single point with electric field gradients, 2 runs (16 atoms): 26 s (6×6×6 k-mesh) and 72 s (500 k-points) on 16 vCPUs.", "r²SCAN+rVV10 single point (16 atoms, 6×6×6 k-mesh): 41 s on 16 vCPUs (AMD EPYC).", "Together these used 37 vCPU-minutes."]}}